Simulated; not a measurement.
{"series": "Li on Ge's site in different crystals", "what_changes": "the host, in order of its band gap", "about": "These values are gathered from the members' own records, and the series may have further members that aren't given here. A pair of members is compared in the methods that have both. The methods disagree on it if two put it in opposite orders, each by more than any stated margin, and it's otherwise too close to tell if one is within that margin. Signs are counted likewise. A percentage is null where the mean size is within the margin. Agreement between methods doesn't show that they're right.", "quantities": [{"quantity": "the donor level, at which it stops being positive, in eV below the conduction-band bottom", "methods_and_checks": ["Each member is one guest atom in a supercell at one k-point, corrected for the cell's size, and usually by a larger cell in r²SCAN, which in narrow gaps has four. With VASP its structures were searched for in PBEsol and relaxed in r²SCAN, with rVV10 where that is named. The hybrids HSE06 and DD-RSH-CAM, in our DFT code, start mainly from those and from each other's, and r²SCAN's levels are set against HSE06's band edges, so the three aren't independent. Spin–orbit coupling is left out. Where an element has several sites, members may be on different ones. A value that isn't settled is left out, and the members' own records have further doubts. On 104 measured levels r²SCAN was 14% of the gap off on average, which passed our mark. It missed on 3d metals on a site and in Ge. On 105 measured levels HSE06 was 13% of the gap off on average, which passed our mark. It missed on 3d metals on a site, on interstitials and in Ge. On 98 measured levels DD-RSH-CAM was 16% of the gap off on average, which passed our mark. It missed on 3d metals on a site, on interstitials, in Ge, on single acceptors, on interstitial hydrogen and on 3d metals. The tests of the method as it's run here weren't blind: the calculation, and our rules for which values count, were refined after results on those cases had been seen, though nothing was fitted to them. In earlier blind tests against measurement, all three passed our mark on hydrogen and missed it on single donors, and r²SCAN passed it on 3d metals and missed it on single acceptors. A level in the gap is never negative, so the tally of signs says nothing here."], "members": [{"member": "Ge (Fd-3m)", "note": "None is counted, though there may be one, in each method."}, {"member": "GeTe (R3m)", "note": "None was found in each method."}, {"member": "GeSi3 (P-4m2)", "note": "None is counted, though there may be one, in r²SCAN.", "HSE06": 0.74, "DD-RSH-CAM": 0.75}, {"member": "GeSi (F-43m)", "note": "A spread carrier makes it less sure in HSE06. None is counted, though there may be one, in r²SCAN and DD-RSH-CAM."}, {"member": "GeSe (Pnma)", "note": "None was found in each method."}, {"member": "Ge4Se3S (P-1)", "note": "None was found in each method."}, {"member": "Ge4SeS3 (P-1)", "note": "None was found in each method."}, {"member": "GeSe2 (I-42d)", "r²SCAN+rVV10": 1.76, "HSE06": 1.69, "DD-RSH-CAM": 1.91}, {"member": "GeO2 (P4_2/mnm)", "note": "None is counted, though there may be one, in r²SCAN. It isn't settled in HSE06 and DD-RSH-CAM. At a charge of +1 the larger supercell gave no usable energy for its lowest state."}, {"member": "GeO2 (P3_121)", "note": "It is (+2/0) in DD-RSH-CAM. In DD-RSH-CAM a state came from a start with a further trapped hole, which r²SCAN wasn't given.", "r²SCAN": 3.09, "HSE06": 3.05, "DD-RSH-CAM": 4.27}]}, {"quantity": "the acceptor level, at which it turns negative, in eV above the valence-band top", "methods_and_checks": ["Each member is one guest atom in a supercell at one k-point, corrected for the cell's size, and usually by a larger cell in r²SCAN, which in narrow gaps has four. With VASP its structures were searched for in PBEsol and relaxed in r²SCAN, with rVV10 where that is named. The hybrids HSE06 and DD-RSH-CAM, in our DFT code, start mainly from those and from each other's, and r²SCAN's levels are set against HSE06's band edges, so the three aren't independent. Spin–orbit coupling is left out. Where an element has several sites, members may be on different ones. A value that isn't settled is left out, and the members' own records have further doubts. On 104 measured levels r²SCAN was 14% of the gap off on average, which passed our mark. It missed on 3d metals on a site and in Ge. On 105 measured levels HSE06 was 13% of the gap off on average, which passed our mark. It missed on 3d metals on a site, on interstitials and in Ge. On 98 measured levels DD-RSH-CAM was 16% of the gap off on average, which passed our mark. It missed on 3d metals on a site, on interstitials, in Ge, on single acceptors, on interstitial hydrogen and on 3d metals. The tests of the method as it's run here weren't blind: the calculation, and our rules for which values count, were refined after results on those cases had been seen, though nothing was fitted to them. In earlier blind tests against measurement, all three passed our mark on hydrogen and missed it on single donors, and r²SCAN passed it on 3d metals and missed it on single acceptors. A level in the gap is never negative, so the tally of signs says nothing here."], "members": [{"member": "Ge (Fd-3m)", "note": "A hydrogen-like model gives it in each method.", "r²SCAN": 0.01, "HSE06": 0.01, "DD-RSH-CAM": 0.01}, {"member": "GeTe (R3m)", "note": "A hydrogen-like model gives it in each method.", "r²SCAN+rVV10": 0.0, "HSE06": 0.0, "DD-RSH-CAM": 0.0}, {"member": "GeSi3 (P-4m2)", "note": "It isn't settled in r²SCAN.", "HSE06": 0.5, "DD-RSH-CAM": 0.47}, {"member": "GeSi (F-43m)", "note": "A spread carrier makes it less sure in HSE06 and DD-RSH-CAM. It isn't settled in r²SCAN.", "HSE06": 0.49, "DD-RSH-CAM": 0.41}, {"member": "GeSe (Pnma)", "note": "A hydrogen-like model gives it in each method.", "r²SCAN+rVV10": 0.04, "HSE06": 0.04, "DD-RSH-CAM": 0.04}, {"member": "Ge4Se3S (P-1)", "note": "A hydrogen-like model gives it in each method.", "r²SCAN+rVV10": 0.04, "HSE06": 0.04, "DD-RSH-CAM": 0.04}, {"member": "Ge4SeS3 (P-1)", "note": "A hydrogen-like model gives it in each method.", "r²SCAN+rVV10": 0.04, "HSE06": 0.04, "DD-RSH-CAM": 0.04}, {"member": "GeSe2 (I-42d)", "r²SCAN+rVV10": 0.79, "HSE06": 0.83, "DD-RSH-CAM": 1.03}, {"member": "GeO2 (P4_2/mnm)", "note": "At a charge of +1 the larger supercell gave no usable energy for its lowest state.", "r²SCAN": 1.01, "HSE06": 0.74, "DD-RSH-CAM": 2.0}, {"member": "GeO2 (P3_121)", "note": "In DD-RSH-CAM a state came from a start with a further trapped hole, which r²SCAN wasn't given.", "r²SCAN": 2.66, "HSE06": 2.64, "DD-RSH-CAM": 4.82}], "agreement": {"margin": 0.05, "all methods": {"on_each_member's_sign": {"agree": 5, "disagree": 0, "too_close_to_tell": 5}, "on_each_pair's_order": {"agree": 33, "disagree": 1, "too_close_to_tell": 11}}, "DD-RSH-CAM against HSE06": {"on_each_member's_sign": {"agree": 5, "disagree": 0, "too_close_to_tell": 5}, "on_each_pair's_order": {"agree": 33, "disagree": 1, "too_close_to_tell": 11}, "mean_difference": 0.353, "mean_absolute_difference_as_percent_of_the_mean_size": 70.4, "mean_absolute_difference_in_changes_between_members_as_percent_of_their_mean_size": 87.2}, "r²SCAN+rVV10 against HSE06": {"on_each_member's_sign": {"agree": 1, "disagree": 0, "too_close_to_tell": 4}, "on_each_pair's_order": {"agree": 4, "disagree": 0, "too_close_to_tell": 6}, "mean_difference": -0.008, "mean_absolute_difference_as_percent_of_the_mean_size": 4.2, "mean_absolute_difference_in_changes_between_members_as_percent_of_their_mean_size": 4.8}, "r²SCAN against HSE06": {"on_each_member's_sign": {"agree": 2, "disagree": 0, "too_close_to_tell": 1}, "on_each_pair's_order": {"agree": 3, "disagree": 0}, "mean_difference": 0.0967, "mean_absolute_difference_as_percent_of_the_mean_size": 8.6, "mean_absolute_difference_in_changes_between_members_as_percent_of_their_mean_size": 10.3}}}, {"quantity": "formation energy from the elements at 0 K, with the Fermi level in mid-gap, in eV", "methods_and_checks": ["The guest comes from its element at 0 K, and any atom that it replaces returns to its own, so no compound limits their chemical potentials. The Fermi level is in the middle of HSE06's gap, and each method has its own lowest charge there. The elements have r²SCAN's structures and magnetic orders in each method, but for weak moments and moves worth under 0.05 eV, and any change that r²SCAN found in a larger supercell is added in each. Unless it's noted otherwise, the r²SCAN and rev-vdW-DF2 values are VASP's, shifted by our DFT code's difference from it on single points in r²SCAN. The HSE06 value comes from the same code and supercells as its levels, with no dispersion forces. The rev-vdW-DF2 value comes from single points in VASP on r²SCAN's structures and spins, at each charge within 0.5 eV of the lowest in r²SCAN. HSE06's and rev-vdW-DF2's formation energies haven't been checked against measurements."], "members": [{"member": "Ge (Fd-3m)", "note": "The charge in mid-gap is −2 in r²SCAN, −1 in HSE06, −3 in rev-vdW-DF2.", "r²SCAN": 1.76, "HSE06": 1.91, "rev-vdW-DF2": 1.41}, {"member": "GeTe (R3m)", "r²SCAN+rVV10": -1.96, "HSE06": -1.94, "rev-vdW-DF2": -1.58}, {"member": "GeSi3 (P-4m2)", "HSE06": 3.41}, {"member": "GeSi (F-43m)", "r²SCAN": 2.97, "HSE06": 3.11, "rev-vdW-DF2": 1.94}, {"member": "GeSe (Pnma)", "r²SCAN+rVV10": -1.76, "HSE06": -1.7, "rev-vdW-DF2": -1.34}, {"member": "Ge4Se3S (P-1)", "r²SCAN+rVV10": -1.85, "HSE06": -1.81, "rev-vdW-DF2": -1.42}, {"member": "Ge4SeS3 (P-1)", "r²SCAN+rVV10": -2.0, "HSE06": -1.98, "rev-vdW-DF2": -1.58}, {"member": "GeO2 (P4_2/mnm)", "note": "At a charge of +1 the larger supercell gave no usable energy for its lowest state.", "r²SCAN": 4.6}, {"member": "GeO2 (P3_121)", "note": "The shift of VASP's values is 0.30 eV upwards. In DD-RSH-CAM a state came from a start with a further trapped hole, which r²SCAN wasn't given.", "r²SCAN": 6.33, "HSE06": 6.5, "rev-vdW-DF2": 5.43}], "agreement": {"margin": 0.1, "all methods": {"on_each_member's_sign": {"agree": 7, "disagree": 0}, "on_each_pair's_order": {"agree": 19, "disagree": 0, "too_close_to_tell": 2}}, "rev-vdW-DF2 against HSE06": {"on_each_member's_sign": {"agree": 7, "disagree": 0}, "on_each_pair's_order": {"agree": 19, "disagree": 0, "too_close_to_tell": 2}, "mean_difference": -0.176, "mean_absolute_difference_as_percent_of_the_mean_size": 22.4, "mean_absolute_difference_in_changes_between_members_as_percent_of_their_mean_size": 21.6}, "r²SCAN against HSE06": {"on_each_member's_sign": {"agree": 3, "disagree": 0}, "on_each_pair's_order": {"agree": 3, "disagree": 0}, "mean_difference": -0.153, "mean_absolute_difference_as_percent_of_the_mean_size": 4.0, "mean_absolute_difference_in_changes_between_members_as_percent_of_their_mean_size": 0.7}, "r²SCAN+rVV10 against HSE06": {"on_each_member's_sign": {"agree": 4, "disagree": 0}, "on_each_pair's_order": {"agree": 4, "disagree": 0, "too_close_to_tell": 2}, "mean_difference": -0.035, "mean_absolute_difference_as_percent_of_the_mean_size": 1.9, "mean_absolute_difference_in_changes_between_members_as_percent_of_their_mean_size": 14.4}}}]}